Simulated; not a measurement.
{"formula": "VO2", "space_group": "P2_1/c", "property": "dielectric response", "method": {"name": "PBEsol+U (U = 2.4 eV on V) perturbation theory, at 0 K, in its magnetic order", "program": "dft", "known_error": "In our tests of PBEsol on magnetic insulators, nearly all with a U, the electronic permittivity was typically 17% above the measured one (17 crystals, whose mean errors ran from 5 to 40%), and the static one typically 15% off, mostly too high, and at worst by about 43% (19, many measured at room temperature)."}, "notes": ["The indices and the reflectance, at normal incidence, hold well below the gap and above the vibrations, and the polarisability is by Clausius and Mossotti's relation. A single permittivity is a mean over directions, and the single index and the reflectance follow from the mean electronic permittivity. The principal indices are listed lowest first, and the birefringence is their spread.", "Tensors have x along a and y in the plane of a and b, and a Born tensor is that of the atom at its site's listed position, with a row for each direction of the field. An element's sites are numbered in the structure's order.", "The listed frequencies are harmonic, at Γ and transverse, with each degenerate set given once, and a negative one is imaginary. Stability away from Γ wasn't calculated.", "The remaining notes are on the crystal's structure and ground state.", "r²SCAN+U can choose the wrong magnetic order, or give one to a crystal that really has none.", "A U can give moments to a compound with one d electron that really has none, as it does the metal SrVO₃, and VO₂, whose ions really pair."], "caution": "Some of these results are doubtful; see the notes after them.", "values": {"static_permittivity": null, "electronic_permittivity": 11.1, "ionic_permittivity": null, "refractive_index": 3.32, "principal_refractive_indices": [3.178, 3.38, 3.412], "birefringence": 0.235, "reflectance_below_the_gap": 0.289, "electronic_polarisability_Å3_per_formula_unit": 5.41, "static_permittivity_tensor": null, "electronic_permittivity_tensor": [[11.1, 0, -0.5], [0, 11.6, 0], [-0.5, 0, 10.4]], "born_charges_e": [{"site": "V", "mean": 7.09, "tensor": [[7.2, 1.23, -0.4], [1.26, 7.51, -0.8], [-0.4, -0.84, 6.57]]}, {"site": "O1", "mean": -3.53, "tensor": [[-3.59, -1.66, 0.01], [-1.68, -3.63, 1.13], [0.32, 1.34, -3.37]]}, {"site": "O2", "mean": -3.56, "tensor": [[-3.61, 1.98, 0.39], [1.96, -3.88, -1.33], [0.08, -1.01, -3.2]]}], "infrared_active_frequencies_cm-1": [-85, -60, 144, 184, 299, 299, 388, 391, 460, 460, 473, 477, 495, 652, 653], "permittivity_that_each_adds": null, "other_optical_frequencies_cm-1": [59, 93, 154, 201, 202, 225, 227, 373, 380, 422, 432, 439, 472, 474, 521, 544, 571, 801], "highest_polar_longitudinal_frequency_cm-1": 769}, "measured": ["Measured: electronic permittivity 9.7.", "Measured: electronic permittivity 12 (295 K, infrared micro-transmission).", "Measured: highest zone-centre phonon 710 cm⁻¹ (low-temperature phase, infrared-active, E perpendicular to a_m, infrared spectroscopy).", "Measured: refractive index 2.51 (at 630 nm).", "Measured: refractive index 2.76 (at 3400 nm)."], "structure": {"cell": {"a": 5.362, "b": 4.458, "c": 5.351, "beta": 111.95}, "sites": [["V", "4e", 0.2482, 0.01, 0.2363], ["O", "4e", 0.1021, 0.7019, 0.4053], ["O", "4e", 0.4018, 0.2006, 0.6085]], "relaxed_in": "r²SCAN+U (U = 1 eV on V)", "starting_structure": "a measured one from the Crystallography Open Database"}, "ground_state": {"method": "r²SCAN+U", "program": "dft", "energy_above_hull_meV_per_atom": 0, "magnetic_order": "ferromagnetic", "kind_of_order_is_decided_in_this_method": false}, "notes_on_the_results": {"notes": ["Perturbation theory here doesn't take r²SCAN+U with spin, so the crystal was relaxed again in PBEsol+U, with a U of 2.4 eV on V. These results are for that crystal, and the structure that is given is the one from which it began. The new cell is 0.8% smaller, and its gap on the k-mesh is 0.46 eV.", "The static permittivity is too unsure to count as a result. A vibration at Γ is imaginary, at 85i cm⁻¹, so in PBEsol+U the crystal would distort, unless zero-point motion or heat holds it. The ions' response holds only at a minimum. Moving the atoms along the vibration at 85i cm⁻¹ would lower the space group to P2_1. From the electrons and the real vibrations alone, the static permittivity would be 20.2 along b, and from 19.2 to 109 in the plane of a and c, with a mean of 49.4.", "The lowest optical vibration's kinetic energy is 62% O and 38% V, and the highest one's 99% O.", "By site, the lowest vibration's kinetic energy is 38% V, 31% O2 and 30% O1.", "With so narrow a gap the electronic permittivity can be far off.", "The structure's symmetry forbids piezoelectricity.", "The remaining notes are on the crystal's structure and ground state.", "The magnetic order is undecided, since the lowest states are too close to rank with confidence.", "The gap depends on the order: in r²SCAN+U and on the same k-points, another state, with opposed spins and no net moment, has a gap that is 0.41 eV wider."]}, "run_times": {"this_property": ["PBEsol+U single point, 4 runs (12 atoms, spin-polarised): from 4 s (60 k-points, light settings) to 8 s (72 k-points) on 4 vCPUs (AMD EPYC), summing to 25 s.", "PBEsol+U single point (12 atoms, 480 k-points, spin-polarised): 16 s on 16 vCPUs (AMD EPYC).", "PBEsol+U search for the lowest filling of the orbitals, 2 runs (12 atoms, 24 k-points, spin-polarised, light settings): 3 to 23 s each on 4 vCPUs (AMD EPYC).", "PBEsol+U relaxation, 3 runs (12 atoms, spin-polarised): from 19 s (160 k-points, 4 steps) to 33 s (160 k-points, 10 steps) on 16 vCPUs (AMD EPYC), summing to 71 s.", "PBEsol+U single point with band energies, 3 runs (12 atoms, 350 k-points, spin-polarised): from 9 s (bands at 17 k-points) to 23 s (bands at 310 k-points) on 16 vCPUs, summing to 43 s.", "PBEsol+U DFPT Γ-point phonons, permittivity and Born charges with their ground state (12 atoms, 350 k-points, 480-point k-mesh for the field's response in a reduced basis, spin-polarised): 12 min on 16 vCPUs (AMD EPYC).", "Together these used 3.7 vCPU-hours."]}}